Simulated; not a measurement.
{"formula": "La2Cu", "space_group": "I4/mmm", "property": "Bader charges", "method": {"name": "r²SCAN, with Bader's analysis of the density", "program": "our DFT code", "known_error": "In our tests on over 100 crystals, our DFT code's and VASP's mean charges of an element differed by 0.01 e in the median, and by about 0.3 e at most, in perchlorates, where our DFT code's match a calculation with all the electrons."}, "notes": ["A Bader charge is not an oxidation state: in a salt it's usually smaller, and in an alloy it also counts how the atoms share the space.", "Our own script averages the atoms' charges, and gives any maximum of the density on a bond between two like atoms of a non-metal or metalloid to those atoms.", "Electrons between the atoms, as in an electride, count as an atom's unless the density has a maximum there.", "The remaining notes are on the crystal's structure and ground state.", "r²SCAN can give a metal moments that are too large, or that the real one lacks, and can choose the wrong order."], "caution": "The crystal's structure or ground state is in some doubt; see the notes after the results.", "structure": {"cell": {"a": 3.716, "c": 12.585}, "sites": [["La", "4e", 0, 0, 0.3623], ["Cu", "2a", 0, 0, 0]], "relaxed_in": "r²SCAN", "starting_structure": "a calculated one from the Alexandria database"}, "values": {"mean_charges_e": {"La": 0.69, "Cu": -1.37}, "mean_basin_volumes_Å3": {"La": 30.2, "Cu": 26.4}}, "ground_state": {"method": "r²SCAN", "program": "our DFT code", "energy_above_hull_meV_per_atom": 35, "magnetic_order": "ferromagnetic"}, "notes_on_the_results": {"notes": ["The remaining notes are on the crystal's structure and ground state.", "The crystal's relaxation began in space group C2/m with 6 atoms in the primitive cell, and ended within 0.03 Å of the higher symmetry of space group I4/mmm.", "The crystal lies 35 meV per atom above another structure of this formula, one built by analogy with a form of La₂Au, in space group Pnma."]}, "run_times": {"this_property": ["Our DFT code, r²SCAN single point with Bader charges, 2 runs (6 atoms, 525 k-points, spin-polarised): 45 to 86 s each on 16 vCPUs (AMD EPYC)."]}}